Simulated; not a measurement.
{"formula": "SrRh2Sb2", "space_group": "I4/mmm", "property": "relaxed structure and formation energy", "method": {"name": "r²SCAN", "program": "dft", "known_error": "On compounds other than oxides and halides in our tests, it missed measured formation enthalpies by 0.06 eV per atom and volumes by 1.6% on average. Its competing phases and elements may have used any of our builds. Put on one zero, their energies agreed within 0.13 meV per atom in nine of ten, but about one magnetic run in fifty ended in another state."}, "notes": ["A learned potential took the relaxation's first steps, and DFT finished it. No distortion of lower symmetry was looked for, except any that an order of spins or orbitals brings, so the crystal may be unstable against one.", "The values with spin–orbit coupling rest on a further run, with no atom moved and the spins started along c. All the others leave it out.", "The hull is built from a list of measured and predicted phases of these elements, in the same method. Most of those were relaxed by a learned potential and then loosely by DFT, which in a few left the potential's cell as it was.", "In our tests the cohesive energies of 22 transition metals missed by 0.4 eV per atom on average, and a compound carries its elements' errors in proportion.", "The states at the Fermi level are averaged over about 0.1 eV.", "The formation energy is relative to fcc Sr (ferromagnetic in r²SCAN, unlike the real metal; the moments lower that metal by about 8 meV per Sr atom), fcc Rh and rhombohedral Sb.", "The magnetic orders were compared without spin–orbit coupling, which is strong on Rh, and can change which is lowest."], "caution": "Some of these results are doubtful; see the notes after them.", "values": {"formation_energy_eV_per_atom": -0.742, "energy_above_hull_meV_per_atom": 43, "cohesive_energy_eV_per_atom": 4.29, "band_gap_eV": 0.0, "states_at_fermi_level_per_eV_per_atom": 0.64, "unenhanced_sommerfeld_coefficient_mJ_per_K2_per_mol_of_atoms": 1.5, "density_g_per_cm3": 7.8, "volume_Å3_per_atom": 22.85, "magnetic_order": "ferromagnetic", "kind_of_order_is_decided_in_this_method": false, "net_moment_μB_per_formula_unit": 0.92, "formation_energy_with_spin_orbit_eV_per_atom": -0.737, "band_gap_with_spin_orbit_eV": 0.0, "states_at_fermi_level_with_spin_orbit_per_eV_per_atom": 0.65, "dimensions_of_bonding": 3, "is_polar": false, "nearest_neighbours_Å": {"Rh–Sb": 2.6, "Sr–Sb": 3.52}, "neighbours": {"Sr": "8 Sb at 3.52 Å and 8 Rh at 3.62 Å [2 more Sb at 4.15 Å]", "Rh": "4 Sb at 2.60 Å, 4 Rh at 3.17 Å and 4 Sr at 3.62 Å", "Sb": "4 Rh at 2.60 Å, 1 Sb at 3.03 Å and 4 Sr at 3.52 Å [1 more Sr at 4.15 Å]"}, "lowest_mixture_of_other_formulas": [{"formula": "SrRh6Sb4", "space_group": "P-6m2", "share_of_atoms": 0.629, "formation_energy_eV_per_atom": -0.602, "structure_is_by_analogy": true}, {"formula": "Sr5Sb4", "space_group": "Cmce", "share_of_atoms": 0.257, "formation_energy_eV_per_atom": -1.251, "structure_is_by_analogy": true}, {"formula": "RhSb", "space_group": "Pnma", "share_of_atoms": 0.114, "formation_energy_eV_per_atom": -0.524, "structure_is_from": "the Materials Project"}], "energy_above_that_mixture_meV_per_atom": 18}, "structure": {"cell": {"a": 4.49, "c": 11.337}, "sites": [["Sr", "2a", 0, 0, 0], ["Rh", "4d", 0, 0.5, 0.25], ["Sb", "4e", 0, 0, 0.3663]], "relaxed_in": "r²SCAN", "before_relaxation": {"source": "a calculated one from the Alexandria database", "space_group": "I4/mmm", "cell": {"a": 4.589, "c": 11.095}, "sites": [["Sr", "2a", 0, 0, 0], ["Rh", "4d", 0, 0.5, 0.25], ["Sb", "4e", 0, 0, 0.3637]]}}, "notes_on_the_results": {"notes": ["The crystal lies 43 meV per atom above another structure of this formula, one from OQMD in space group P4/nmm. That structure has a formation energy of −0.785 eV per atom and 22.1 Å³ per atom, and is listed with 10 atoms in its primitive cell. On its own mesh of k-points, that structure's gap is zero in r²SCAN (a full calculation may find another magnetic order, and a gap that differs by about 1 eV).", "The magnetic order is undecided, since the lowest states are too close to rank with confidence. DFT often gives a metal weak moments that the real one lacks, so this one's may not be real."]}, "run_times": {"relaxation_and_ground_state": ["The learned potential PET-MAD, first guess at the structure, which DFT may not use (5 atoms): 9 s on 4 vCPUs (AMD EPYC).", "r²SCAN single point, 9 runs: from 5 s (5 atoms, 75 k-points, spin-polarised) to 47 s (5 atoms, 864 k-points, spin-polarised) on 4 vCPUs, summing to 3.1 min.", "r²SCAN single point, 4 runs (spin-polarised): from 5 s (10 atoms, 144 k-points, light settings) to 21 s (10 atoms, 432 k-points) on 16 vCPUs, summing to 45 s.", "r²SCAN relaxation (5 atoms, 400 k-points, spin-polarised, 4 steps): 9 s on 16 vCPUs (Intel Xeon).", "r²SCAN single point (5 atoms, 256 k-points, spin-polarised, light settings): 54 s on 4 vCPUs (Intel Xeon).", "r²SCAN single point with band energies (5 atoms, 864 k-points, bands at 184 k-points, spin-polarised): 9 s on 16 vCPUs (AMD EPYC).", "r²SCAN single point with density of states (5 atoms, 243 k-points, 1,944-point k-mesh for the density of states, spin-polarised): 11 s on 4 vCPUs (AMD EPYC).", "r²SCAN+SOC single point with density of states (5 atoms, 243 k-points, 1,944-point k-mesh for the density of states): 21 s on 16 vCPUs (Intel Xeon).", "Together these used 40 vCPU-minutes."]}}